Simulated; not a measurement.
{"material": "β-Al₀.₇₅Ga₁.₂₅O₃/β-AlGaO₃ on β-AlGaO₃(010)", "family": "junctions of β-Ga₂O₃'s alloys", "design": {"substrate": "beta-AlGaO3", "face": "010", "first": "beta-Al0.75Ga1.25O3", "second": "beta-AlGaO3"}, "junction": "β-Al₀.₇₅Ga₁.₂₅O₃/β-AlGaO₃ on β-AlGaO₃(010)", "structure": "β-gallia", "substrate": "β-AlGaO₃", "face": "(010)", "method": {"program": "dft", "version": "0.2.0 for most permittivities and relaxations of superlattices", "settings": "PAW at 520 eV. Each layer is relaxed in r²SCAN as a strained bulk crystal. Its band edges are those of a dielectric-dependent hybrid, which is PBE0 with its share of exact exchange set once to the inverse of the layer's electronic permittivity in r²SCAN. r²SCAN adds the shifts from a finer k-mesh and from spin–orbit coupling. The potentials at the atoms of an r²SCAN superlattice line up the two layers, whose middles are held while the interfaces relax, and the barriers are the mean of its two interfaces'."}, "check_against_measurements": {"summary": "The barrier for electrons was compared with 10 measured junctions of β-(Al,Ga)₂O₃ on β-Ga₂O₃ (Bhuiyan et al., 2020, 2021 and 2023; Wakabayashi et al., 2018), each a valence offset from photoemission plus measured gaps, with up to 52% Al, which was rounded to eighths. Its mean error was 0.07 eV in a value and 0.12 eV in a change between two junctions, but nine of the ten come from one laboratory and are uncertain by 0.15 to 0.2 eV, and four are on (100), which isn't offered here since its calculated value depends by up to 0.2 eV on where the alloy's cell is cut. The barrier for holes, on which the type of alignment rests, failed its check, and the face's effect, alloys with In or more Al, other substrates and the gaps are unchecked.", "properties": {"barrier for electrons": {"bar": "met", "least_change_taken_as_resolved": "0.2 eV"}}, "failed": {"barrier for holes": "an error in a change of 0.133 eV, against a bar of 0.06 and 0.125 for predicting no change"}}, "warnings": "An alloy is one small ordered cell, the interfaces are undoped, and the atoms don't vibrate. Whether a layer could be grown, or would relax its strain, separate or take another structure, is untested.", "definitions": "The barrier for electrons is the second layer's conduction edge less the first's, and that for holes is the first's valence edge less the second's. Of the four methods, the last is the result, and the only one that the check against measurements speaks of. The substrate only sets the lattice in the plane. Strain is positive under tension, against a lattice that in an alloy is interpolated linearly between calculated ones.", "barriers_from_the_first_layer_into_the_second_eV": {"r²SCAN": {"electrons": 0.311, "holes": -0.073}, "HSE06": {"electrons": 0.301, "holes": -0.047}, "dielectric-dependent hybrid": {"electrons": 0.339, "holes": 0.022}, "that hybrid with spin–orbit coupling": {"electrons": 0.339, "holes": 0.022}}, "calculated_alignment": "between straddling and staggered, as one barrier is under 0.1 eV", "layers": [{"material": "β-Al₀.₇₅Ga₁.₂₅O₃", "is_an_ordered_model_of_an_alloy": true, "strains_along_the_cell_vectors_in_the_plane_percent": [-0.42, -0.46], "principal_strains_in_the_plane_percent": [-0.48, -0.41], "strain_along_the_growth_percent": -0.34, "mean_bonds_A": {"Al–O": 1.929, "Ga–O": 1.981, "Ga–O in tetrahedra": 1.838}, "electronic_permittivity_r2scan": 3.44, "share_of_exact_exchange": 0.291, "orbitals_of_the_edges_r2scan": {"valence": {"O 2p": 0.985, "Ga 3d": 0.005}, "conduction": {"O 2s": 0.311, "O 2p": 0.053, "Al 3s": 0.129, "Ga 4s": 0.496, "Ga 4p": 0.01}}, "gap_eV": {"r²SCAN": 3.748, "HSE06": 4.885, "dielectric-dependent hybrid": 6.044, "that hybrid with spin–orbit coupling": 6.045}, "structure_before_relaxing_A": {"symbols": ["O", "O", "O", "O", "O", "O", "O", "O", "O", "O", "O", "O", "Al", "Al", "Al", "Ga", "Ga", "Ga", "Ga", "Ga"], "cell": [[5.714, 0.0, 0.0], [-2.896094, 11.677226, 0.0], [0.0, 0.0, 2.998977]], "positions": [[0.150684, 1.926742, 0.0], [2.715958, 2.02016, 0.0], [0.032035, 5.791904, 0.0], [2.78587, 5.885322, 0.0], [0.101948, 9.657066, 0.0], [2.667221, 9.750483, 0.0], [4.233918, 0.046709, 1.499488], [1.549995, 3.818453, 1.499488], [4.115268, 3.911871, 1.499488], [-1.297363, 7.765355, 1.499488], [1.267911, 7.858773, 1.499488], [-1.416012, 11.630517, 1.499488], [2.935132, 3.970257, 0.0], [-0.117226, 7.706969, 0.0], [1.330821, 1.868356, 1.499488], [1.487085, 9.80887, 1.499488], [4.281982, 1.05095, 0.0], [-1.464076, 10.626275, 0.0], [-0.016029, 4.787663, 1.499488], [2.833934, 6.889563, 1.499488]]}, "structure_after_relaxing_A": {"symbols": ["O", "O", "O", "O", "O", "O", "O", "O", "O", "O", "O", "O", "Al", "Al", "Al", "Ga", "Ga", "Ga", "Ga", "Ga"], "cell": [[5.714, 0.0, 0.0], [-2.896094, 11.677226, 0.0], [0.0, 0.0, 2.980705]], "positions": [[0.205005, 1.951329, 0.0], [2.696097, 2.063401, 0.0], [0.014551, 5.828575, 0.0], [2.787297, 5.806799, 0.0], [0.078972, 9.606777, 0.0], [2.691846, 9.730443, 0.0], [4.241071, 0.052978, 1.490353], [1.565431, 3.800425, 1.490353], [4.069532, 3.901304, 1.490353], [-1.265554, 7.725155, 1.490353], [1.230886, 7.820729, 1.490353], [-1.414117, 11.720688, 1.490353], [2.908238, 3.9691, 0.0], [-0.115206, 7.678996, 0.0], [1.359752, 1.896518, 1.490353], [1.475144, 9.807301, 1.490353], [4.298675, 1.114489, 0.0], [-1.451098, 10.657827, 0.0], [-0.032273, 4.767763, 1.490353], [2.834809, 6.871658, 1.490353]]}}, {"material": "β-AlGaO₃", "is_an_ordered_model_of_an_alloy": true, "strains_along_the_cell_vectors_in_the_plane_percent": [0.0, 0.0], "principal_strains_in_the_plane_percent": [-0.0, 0.0], "strain_along_the_growth_percent": -0.76, "mean_bonds_A": {"Al–O": 1.927, "Ga–O in tetrahedra": 1.84}, "electronic_permittivity_r2scan": 3.34, "share_of_exact_exchange": 0.3, "orbitals_of_the_edges_r2scan": {"valence": {"O 2p": 0.981, "Ga 4p": 0.007}, "conduction": {"O 2s": 0.31, "O 2p": 0.059, "Al 3s": 0.195, "Ga 4s": 0.426, "Ga 4p": 0.009}}, "gap_eV": {"r²SCAN": 3.986, "HSE06": 5.139, "dielectric-dependent hybrid": 6.405, "that hybrid with spin–orbit coupling": 6.405}, "structure_before_relaxing_A": {"symbols": ["O", "O", "O", "O", "O", "O", "O", "O", "O", "O", "O", "O", "Al", "Al", "Al", "Al", "Ga", "Ga", "Ga", "Ga"], "cell": [[5.714, 0.0, 0.0], [-2.896094, 11.677226, 0.0], [0.0, 0.0, 2.974]], "positions": [[0.150684, 1.926742, 0.0], [2.715958, 2.02016, 0.0], [0.032035, 5.791904, 0.0], [2.78587, 5.885322, 0.0], [0.101948, 9.657066, 0.0], [2.667221, 9.750483, 0.0], [4.233918, 0.046709, 1.487], [1.549995, 3.818453, 1.487], [4.115268, 3.911871, 1.487], [-1.297363, 7.765355, 1.487], [1.267911, 7.858773, 1.487], [-1.416012, 11.630517, 1.487], [2.935132, 3.970257, 0.0], [-0.117226, 7.706969, 0.0], [1.330821, 1.868356, 1.487], [1.487085, 9.80887, 1.487], [4.281982, 1.05095, 0.0], [-1.464076, 10.626275, 0.0], [-0.016029, 4.787663, 1.487], [2.833934, 6.889563, 1.487]]}, "structure_after_relaxing_A": {"symbols": ["O", "O", "O", "O", "O", "O", "O", "O", "O", "O", "O", "O", "Al", "Al", "Al", "Al", "Ga", "Ga", "Ga", "Ga"], "cell": [[5.714, 0.0, 0.0], [-2.896094, 11.677226, 0.0], [0.0, 0.0, 2.9515]], "positions": [[0.190541, 1.925384, -0.0], [2.701539, 2.04599, 0.0], [0.028913, 5.857295, -0.0], [2.788993, 5.81993, 0.0], [0.116366, 9.631236, -0.0], [2.627364, 9.751842, -0.0], [4.23704, -0.018682, 1.47575], [1.564414, 3.792623, 1.47575], [4.075411, 3.913229, 1.47575], [-1.257506, 7.763997, 1.47575], [1.253492, 7.884603, 1.47575], [-1.419134, 11.695908, 1.47575], [2.910021, 3.966906, -0.0], [-0.092116, 7.71032, 0.0], [1.355932, 1.871707, 1.47575], [1.461974, 9.805519, 1.47575], [4.291152, 1.06268, 0.0], [-1.473246, 10.614546, -0.0], [-0.025199, 4.775933, 1.47575], [2.843104, 6.901293, 1.47575]]}}], "superlattice": {"thicknesses_A": {"β-Al₀.₇₅Ga₁.₂₅O₃": 10.4, "β-AlGaO₃": 10.3}, "atoms_held": [2, 5, 9, 12, 16, 19, 22, 25, 29, 32, 36, 39, 44, 47, 50, 53, 58, 61, 64, 67, 71, 74, 78, 81, 85, 88, 93, 96, 100, 103, 107, 110, 113, 116, 121, 124, 127, 130, 135, 138], "structure_before_relaxing_A": {"symbols": ["O", "O", "O", "O", "O", "O", "O", "O", "O", "O", "O", "O", "O", "O", "O", "O", "O", "O", "O", "O", "O", "O", "O", "O", "O", "O", "O", "O", "O", "O", "O", "O", "O", "O", "O", "O", "O", "O", "O", "O", "O", "O", "Al", "Al", "Al", "Al", "Al", "Al", "Al", "Al", "Al", "Al", "Ga", "Ga", "Ga", "Ga", "Ga", "Ga", "Ga", "Ga", "Ga", "Ga", "Ga", "Ga", "Ga", "Ga", "Ga", "Ga", "Ga", "Ga", "O", "O", "O", "O", "O", "O", "O", "O", "O", "O", "O", "O", "O", "O", "O", "O", "O", "O", "O", "O", "O", "O", "O", "O", "O", "O", "O", "O", "O", "O", "O", "O", "O", "O", "O", "O", "O", "O", "O", "O", "O", "O", "Al", "Al", "Al", "Al", "Al", "Al", "Al", "Al", "Al", "Al", "Al", "Al", "Al", "Al", "Ga", "Ga", "Ga", "Ga", "Ga", "Ga", "Ga", "Ga", "Ga", "Ga", "Ga", "Ga", "Ga", "Ga"], "cell": [[5.714, 0.0, 0.0], [-2.896094, 11.677226, 0.0], [0.0, 0.0, 20.762718]], "positions": [[0.205005, 1.951329, -0.0], [0.205005, 1.951329, 2.980705], [0.205005, 1.951329, 5.96141], [0.205005, 1.951329, 8.942115], [2.696097, 2.063401, 2.980705], [2.696097, 2.063401, 5.96141], [2.696097, 2.063401, 8.942115], [0.014551, 5.828575, -0.0], [0.014551, 5.828575, 2.980705], [0.014551, 5.828575, 5.96141], [0.014551, 5.828575, 8.942115], [2.787297, 5.806799, 2.980705], [2.787297, 5.806799, 5.96141], [2.787297, 5.806799, 8.942115], [0.078972, 9.606777, -0.0], [0.078972, 9.606777, 2.980705], [0.078972, 9.606777, 5.96141], [0.078972, 9.606777, 8.942115], [2.691846, 9.730443, 2.980705], [2.691846, 9.730443, 5.96141], [2.691846, 9.730443, 8.942115], [4.241071, 0.052978, 1.490353], [4.241071, 0.052978, 4.471058], [4.241071, 0.052978, 7.451763], [1.565431, 3.800425, 1.490353], [1.565431, 3.800425, 4.471058], [1.565431, 3.800425, 7.451763], [1.565431, 3.800425, 10.432468], [4.069532, 3.901304, 1.490353], [4.069532, 3.901304, 4.471058], [4.069532, 3.901304, 7.451763], [-1.265554, 7.725155, 1.490353], [-1.265554, 7.725155, 4.471058], [-1.265554, 7.725155, 7.451763], [-1.265554, 7.725155, 10.432468], [1.230886, 7.820729, 1.490353], [1.230886, 7.820729, 4.471058], [1.230886, 7.820729, 7.451763], [1.481977, 0.043462, 1.490353], [1.481977, 0.043462, 4.471058], [1.481977, 0.043462, 7.451763], [1.481977, 0.043462, 10.432468], [2.908238, 3.9691, -0.0], [2.908238, 3.9691, 2.980705], [2.908238, 3.9691, 5.96141], [2.908238, 3.9691, 8.942115], [-0.115206, 7.678996, 2.980705], [-0.115206, 7.678996, 5.96141], [-0.115206, 7.678996, 8.942115], [1.359752, 1.896518, 1.490353], [1.359752, 1.896518, 4.471058], [1.359752, 1.896518, 7.451763], [1.475144, 9.807301, 1.490353], [1.475144, 9.807301, 4.471058], [1.475144, 9.807301, 7.451763], [1.475144, 9.807301, 10.432468], [4.298675, 1.114489, -0.0], [4.298675, 1.114489, 2.980705], [4.298675, 1.114489, 5.96141], [4.298675, 1.114489, 8.942115], [-1.451098, 10.657827, 2.980705], [-1.451098, 10.657827, 5.96141], [-1.451098, 10.657827, 8.942115], [-0.032273, 4.767763, 1.490353], [-0.032273, 4.767763, 4.471058], [-0.032273, 4.767763, 7.451763], [2.834809, 6.871658, 1.490353], [2.834809, 6.871658, 4.471058], [2.834809, 6.871658, 7.451763], [2.834809, 6.871658, 10.432468], [0.190541, 1.925384, 11.908217], [0.190541, 1.925384, 14.859717], [0.190541, 1.925384, 17.811217], [2.701539, 2.04599, 11.908217], [2.701539, 2.04599, 14.859717], [2.701539, 2.04599, 17.811217], [2.701539, 2.04599, -0.0], [0.028913, 5.857295, 11.908217], [0.028913, 5.857295, 14.859717], [0.028913, 5.857295, 17.811217], [2.788993, 5.81993, 11.908217], [2.788993, 5.81993, 14.859717], [2.788993, 5.81993, 17.811217], [2.788993, 5.81993, -0.0], [0.116366, 9.631236, 11.908217], [0.116366, 9.631236, 14.859717], [0.116366, 9.631236, 17.811217], [2.627364, 9.751842, 11.908217], [2.627364, 9.751842, 14.859717], [2.627364, 9.751842, 17.811217], [2.627364, 9.751842, -0.0], [1.340946, 11.658544, 10.432468], [1.340946, 11.658544, 13.383967], [1.340946, 11.658544, 16.335467], [1.340946, 11.658544, 19.286968], [1.564414, 3.792623, 13.383967], [1.564414, 3.792623, 16.335467], [1.564414, 3.792623, 19.286968], [4.075411, 3.913229, 10.432468], [4.075411, 3.913229, 13.383967], [4.075411, 3.913229, 16.335467], [4.075411, 3.913229, 19.286968], [-1.257506, 7.763997, 13.383967], [-1.257506, 7.763997, 16.335467], [-1.257506, 7.763997, 19.286968], [1.253492, 7.884603, 10.432468], [1.253492, 7.884603, 13.383967], [1.253492, 7.884603, 16.335467], [1.253492, 7.884603, 19.286968], [1.47696, 0.018682, 13.383967], [1.47696, 0.018682, 16.335467], [1.47696, 0.018682, 19.286968], [2.910021, 3.966906, 11.908217], [2.910021, 3.966906, 14.859717], [2.910021, 3.966906, 17.811217], [-0.092116, 7.71032, 11.908217], [-0.092116, 7.71032, 14.859717], [-0.092116, 7.71032, 17.811217], [-0.092116, 7.71032, -0.0], [1.355932, 1.871707, 10.432468], [1.355932, 1.871707, 13.383967], [1.355932, 1.871707, 16.335467], [1.355932, 1.871707, 19.286968], [1.461974, 9.805519, 13.383967], [1.461974, 9.805519, 16.335467], [1.461974, 9.805519, 19.286968], [4.291152, 1.06268, 11.908217], [4.291152, 1.06268, 14.859717], [4.291152, 1.06268, 17.811217], [-1.473246, 10.614546, 11.908217], [-1.473246, 10.614546, 14.859717], [-1.473246, 10.614546, 17.811217], [-1.473246, 10.614546, -0.0], [-0.025199, 4.775933, 10.432468], [-0.025199, 4.775933, 13.383967], [-0.025199, 4.775933, 16.335467], [-0.025199, 4.775933, 19.286968], [2.843104, 6.901293, 13.383967], [2.843104, 6.901293, 16.335467], [2.843104, 6.901293, 19.286968]]}, "structure_after_relaxing_A": {"symbols": ["O", "O", "O", "O", "O", "O", "O", "O", "O", "O", "O", "O", "O", "O", "O", "O", "O", "O", "O", "O", "O", "O", "O", "O", "O", "O", "O", "O", "O", "O", "O", "O", "O", "O", "O", "O", "O", "O", "O", "O", "O", "O", "Al", "Al", "Al", "Al", "Al", "Al", "Al", "Al", "Al", "Al", "Ga", "Ga", "Ga", "Ga", "Ga", "Ga", "Ga", "Ga", "Ga", "Ga", "Ga", "Ga", "Ga", "Ga", "Ga", "Ga", "Ga", "Ga", "O", "O", "O", "O", "O", "O", "O", "O", "O", "O", "O", "O", "O", "O", "O", "O", "O", "O", "O", "O", "O", "O", "O", "O", "O", "O", "O", "O", "O", "O", "O", "O", "O", "O", "O", "O", "O", "O", "O", "O", "O", "O", "Al", "Al", "Al", "Al", "Al", "Al", "Al", "Al", "Al", "Al", "Al", "Al", "Al", "Al", "Ga", "Ga", "Ga", "Ga", "Ga", "Ga", "Ga", "Ga", "Ga", "Ga", "Ga", "Ga", "Ga", "Ga"], "cell": [[5.714, 0.0, 0.0], [-2.896094, 11.677226, 0.0], [0.0, 0.0, 20.762718]], "positions": [[0.197073, 1.93765, 0.007165], [0.206171, 1.948229, 2.981194], [0.205005, 1.951329, 5.96141], [0.206624, 1.949362, 8.936673], [2.695947, 2.061106, 2.980635], [2.696097, 2.063401, 5.96141], [2.696121, 2.061169, 8.936894], [0.021777, 5.843275, 0.010315], [0.014821, 5.833915, 2.982571], [0.014551, 5.828575, 5.96141], [0.014892, 5.835423, 8.936121], [2.787381, 5.808102, 2.980989], [2.787297, 5.806799, 5.96141], [2.788661, 5.809361, 8.935241], [0.098683, 9.619365, -0.040148], [0.083, 9.607324, 2.979283], [0.078972, 9.606777, 5.96141], [0.084964, 9.608177, 8.939285], [2.693066, 9.726491, 2.975132], [2.691846, 9.730443, 5.96141], [2.696036, 9.7242, 8.944146], [4.23937, 0.045925, 1.49845], [4.241071, 0.052978, 4.471058], [4.24323, 0.051742, 7.448583], [1.564915, 3.797194, 1.491075], [1.565431, 3.800425, 4.471058], [1.565926, 3.801353, 7.450152], [1.565911, 3.798259, 10.424476], [4.071488, 3.906327, 1.496185], [4.069532, 3.901304, 4.471058], [4.070799, 3.900472, 7.44887], [-1.264122, 7.744454, 1.490374], [-1.265554, 7.725155, 4.471058], [-1.265811, 7.729481, 7.448541], [-1.263559, 7.746681, 10.425279], [1.235126, 7.829257, 1.489037], [1.230886, 7.820729, 4.471058], [1.231096, 7.821659, 7.448066], [1.476817, 0.028246, 1.48722], [1.481977, 0.043462, 4.471058], [1.483236, 0.042916, 7.449879], [1.478284, 0.029318, 10.429111], [2.908959, 3.967897, 0.010592], [2.9082, 3.968045, 2.981588], [2.908238, 3.9691, 5.96141], [2.907829, 3.969287, 8.935735], [-0.112679, 7.685709, 2.983402], [-0.115206, 7.678996, 5.96141], [-0.111425, 7.686086, 8.934886], [1.358217, 1.885758, 1.490496], [1.359752, 1.896518, 4.471058], [1.360623, 1.895254, 7.44914], [1.485036, 9.809351, 1.47437], [1.475144, 9.807301, 4.471058], [1.476538, 9.808373, 7.453383], [1.485843, 9.809796, 10.441704], [4.294337, 1.087302, -0.003363], [4.299003, 1.113769, 2.981567], [4.298675, 1.114489, 5.96141], [4.299565, 1.115897, 8.935835], [-1.448914, 10.653495, 2.983526], [-1.451098, 10.657827, 5.96141], [-1.447377, 10.652566, 8.935818], [-0.029204, 4.77122, 1.494263], [-0.032273, 4.767763, 4.471058], [-0.031901, 4.768143, 7.450035], [2.840798, 6.87802, 1.496077], [2.834809, 6.871658, 4.471058], [2.835511, 6.875572, 7.446964], [2.841993, 6.879498, 10.419059], [0.19802, 1.938866, 11.906466], [0.190541, 1.925384, 14.859717], [0.189139, 1.928033, 17.811749], [2.699446, 2.054816, 11.906061], [2.701539, 2.04599, 14.859717], [2.701755, 2.048022, 17.811241], [2.698675, 2.054221, 0.00749], [0.022157, 5.844093, 11.903782], [0.028913, 5.857295, 14.859717], [0.02893, 5.851996, 17.813299], [2.789548, 5.813853, 11.905721], [2.788993, 5.81993, 14.859717], [2.7891, 5.818481, 17.811628], [2.788166, 5.813311, 0.008012], [0.100417, 9.620369, 11.952286], [0.116366, 9.631236, 14.859717], [0.113742, 9.631518, 17.809413], [2.662073, 9.740786, 11.969527], [2.627364, 9.751842, 14.859717], [2.626292, 9.755968, 17.804306], [2.659628, 9.742193, -0.058166], [1.344795, 11.723235, 10.416469], [1.34205, 11.664174, 13.378341], [1.340946, 11.658544, 16.335467], [1.340999, 11.664785, 19.294156], [1.565084, 3.795786, 13.386976], [1.564414, 3.792623, 16.335467], [1.564185, 3.795197, 19.288149], [4.072239, 3.905811, 10.419207], [4.075131, 3.907885, 13.382053], [4.075411, 3.913229, 16.335467], [4.073258, 3.908485, 19.292914], [-1.257567, 7.74905, 13.386748], [-1.257506, 7.763997, 16.335467], [-1.258169, 7.745156, 19.287222], [1.235698, 7.829165, 10.425914], [1.250982, 7.877048, 13.387288], [1.253492, 7.884603, 16.335467], [1.250689, 7.87655, 19.284438], [1.482767, 0.032146, 13.39164], [1.47696, 0.018682, 16.335467], [1.481049, 0.033061, 19.283996], [2.909573, 3.968927, 11.903646], [2.910021, 3.966906, 14.859717], [2.909871, 3.968171, 17.812023], [-0.101659, 7.695388, 11.907442], [-0.092116, 7.71032, 14.859717], [-0.093966, 7.703846, 17.813451], [-0.103356, 7.69513, 0.006337], [1.359695, 1.886663, 10.425259], [1.358265, 1.880646, 13.386948], [1.355932, 1.871707, 16.335467], [1.356683, 1.88171, 19.28758], [1.456427, 9.803166, 13.400523], [1.461974, 9.805519, 16.335467], [1.4551, 9.802947, 19.270077], [4.295358, 1.089329, 11.916287], [4.291152, 1.06268, 14.859717], [4.290424, 1.063627, 17.811969], [-1.45997, 10.634757, 11.915127], [-1.473246, 10.614546, 14.859717], [-1.47488, 10.61869, 17.814123], [-1.461333, 10.635225, -0.000826], [-0.028849, 4.770505, 10.42228], [-0.027231, 4.774157, 13.385403], [-0.025199, 4.775933, 16.335467], [-0.028328, 4.772661, 19.291012], [2.839603, 6.89819, 13.381462], [2.843104, 6.901293, 16.335467], [2.83819, 6.894908, 19.292632]]}}, "run_times": ["r²SCAN relaxation of a strained layer in the DFT code (20 atoms): 27 s on 16 vCPUs (AMD EPYC).", "r²SCAN bands and permittivity of a strained layer in the DFT code (20 atoms): 363 s on 16 vCPUs (AMD EPYC).", "r²SCAN, HSE06, dielectric-dependent hybrid and spin–orbit levels of a strained layer in the DFT code (20 atoms): 111 s on 16 vCPUs (AMD EPYC).", "r²SCAN relaxation of a strained layer in the DFT code (20 atoms): 23 s on 16 vCPUs (AMD EPYC).", "r²SCAN bands and permittivity of a strained layer in the DFT code (20 atoms): 113 s on 16 vCPUs (Intel Xeon).", "r²SCAN, HSE06, dielectric-dependent hybrid and spin–orbit levels of a strained layer in the DFT code (20 atoms): 43 s on 16 vCPUs (AMD EPYC).", "r²SCAN relaxation of the superlattice (140 atoms): 86 s on 16 vCPUs (AMD EPYC)."]}